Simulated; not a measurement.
{"formula": "Sr2Cu5Zn4", "space_group": "Fmmm", "property": "relaxed structure and formation energy", "method": {"name": "r²SCAN", "program": "dft", "known_error": "On alloys and other crystals with few anions or none in our tests, it missed measured formation enthalpies by 0.05 eV per atom and volumes by 1.5% on average. Its competing phases and elements may have used any of our builds. Put on one zero, their energies agreed within 0.13 meV per atom in nine of ten, but about one magnetic run in fifty ended in another state."}, "notes": ["A learned potential took the relaxation's first steps, and DFT finished it. No distortion of lower symmetry was looked for, except any that an order of spins or orbitals brings, so the crystal may be unstable against one.", "The hull is built from a list of measured and predicted phases of these elements, in the same method. Most of those were relaxed by a learned potential and then loosely by DFT, which in a few left the potential's cell as it was.", "In our tests the cohesive energies of 22 transition metals missed by 0.4 eV per atom on average, and a compound carries its elements' errors in proportion.", "The states at the Fermi level are averaged over about 0.1 eV.", "A label such as Cu1 counts that element's sites, in the structure's order.", "The formation energy is relative to fcc Sr (ferromagnetic in r²SCAN, unlike the real metal; the moments lower that metal by about 8 meV per Sr atom), fcc Cu and hcp Zn.", "Our list of phases has no other structure of this formula, so none was compared."], "structure": {"cell": {"a": 5.455, "b": 9.472, "c": 15.253}, "sites": [["Sr", "8i", 0, 0, 0.3608], ["Cu", "4a", 0, 0, 0], ["Cu", "8e", 0.25, 0.25, 0], ["Cu", "8f", 0.25, 0.25, 0.25], ["Zn", "16m", 0, 0.1633, 0.1265]], "relaxed_in": "r²SCAN", "before_relaxation": {"source": "a calculated one from the Alexandria database", "space_group": "Fmmm", "cell": {"a": 5.57, "b": 9.525, "c": 15.434}, "sites": [["Sr", "8i", 0, 0, 0.363], ["Cu", "4a", 0, 0, 0], ["Cu", "8e", 0.25, 0.25, 0], ["Cu", "8f", 0.25, 0.25, 0.25], ["Zn", "16m", 0, 0.1603, 0.1272]]}}, "values": {"formation_energy_eV_per_atom": -0.13, "energy_above_hull_meV_per_atom": 43, "cohesive_energy_eV_per_atom": 2.76, "band_gap_eV": 0.0, "states_at_fermi_level_per_eV_per_atom": 0.38, "unenhanced_sommerfeld_coefficient_mJ_per_K2_per_mol_of_atoms": 0.89, "density_g_per_cm3": 6.36, "volume_Å3_per_atom": 17.91, "magnetic_order": "none", "dimensions_of_bonding": 3, "is_polar": false, "nearest_neighbours_Å": {"Cu–Zn": 2.47, "Sr–Zn": 3.14}, "neighbours": {"Sr": "6 Zn (4 at 3.14 and 2 at 3.19 Å) and 10 Cu (4 at 3.21 and 6 at 3.46 Å)", "Cu1": "4 Zn at 2.47 Å, 4 Cu at 2.73 Å and 4 Sr at 3.46 Å [distorted icosahedron]", "Cu2": "4 Zn at 2.50 Å, 4 Cu at 2.73 Å and 4 Sr at 3.46 Å", "Cu3": "4 Zn at 2.47 Å, 2 Cu at 2.73 Å and 4 Sr at 3.21 Å", "Zn": "5 Cu (3 at 2.47 and 2 at 2.50 Å), 3 Zn (1 at 3.09 and 2 at 3.18 Å) and 3 Sr (2 at 3.14 and 1 at 3.19 Å)"}, "lowest_mixture_of_other_formulas": [{"formula": "SrCu2Zn3", "space_group": "Cmcm", "share_of_atoms": 0.429, "formation_energy_eV_per_atom": -0.209, "structure_is_from": "Alexandria"}, {"formula": "SrCu2Zn", "space_group": "R-3m", "share_of_atoms": 0.39, "formation_energy_eV_per_atom": -0.161, "structure_is_from": "OQMD"}, {"formula": "SrCu9Zn4", "space_group": "I4/mcm", "share_of_atoms": 0.182, "formation_energy_eV_per_atom": -0.118, "structure_is_from": "Alexandria"}], "energy_above_that_mixture_meV_per_atom": 43}, "notes_on_the_results": {"notes": ["The relaxed crystal is itself among the listed phases, one from Alexandria.", "No lower state came from starting with parallel spins."]}, "run_times": {"relaxation_and_ground_state": ["The learned potential PET-MAD, first guess at the structure, which DFT may not use (11 atoms): 8 s on 4 vCPUs (Intel Xeon).", "r²SCAN single point, 5 runs (11 atoms): from 7 s (192 k-points, light settings) to 47 s (48 k-points, spin-polarised) on 4 vCPUs (AMD EPYC), summing to 98 s.", "r²SCAN relaxation, 2 runs (11 atoms, 5 steps): 23 s (245 k-points) and 70 s (480 k-points) on 4 vCPUs (Intel Xeon 6975P-C).", "r²SCAN single point with band energies (11 atoms, 240 k-points, bands at 195 k-points): 61 s on 4 vCPUs (Intel Xeon Platinum 8259CL).", "Together these used 17 vCPU-minutes."]}}